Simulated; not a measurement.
{"formula": "Hf2CuGa2", "space_group": "C2/m", "property": "plasma frequency and Fermi velocity", "method": {"name": "r²SCAN", "program": "The DFT code and BoltzTraP2 26.3.1", "known_error": "In our tests on 28 metals, its plasma frequencies missed the measured ones by 13% in the median and were mostly too high, most of all in the magnets Fe and FeSn, at 1.7 and 2.6 times the measured."}, "notes": ["BoltzTraP2 interpolated the bands from 907 irreducible k-points. The sums over the Fermi surface are at 300 K, without spin–orbit coupling. The plasma frequency is Drude's, unscreened. All electrons are taken to have one mean free path λ, which isn't calculated. Correlations that make electrons heavier are left out."], "structure": {"cell": {"a": 9.878, "b": 4.043, "c": 9.51, "beta": 117.03}, "sites": [["Hf", "4i", 0.0009, 0, 0.3212], ["Hf", "4i", 0.1825, 0, 0.0959], ["Cu", "4i", 0.2785, 0, 0.6544], ["Ga", "4i", 0.3559, 0, 0.4349], ["Ga", "4i", 0.4751, 0, 0.1179]], "relaxed_in": "r²SCAN", "starting_structure": "a calculated one from the Alexandria database"}, "values": {"plasma_frequency_eV": 3.52, "rms_fermi_velocity_1e5_m_per_s": 4.91, "resistivity_times_mean_free_path_1e-16_ohm_m2": 20.0, "lowest_plasma_frequency_eV": 3.15, "highest_plasma_frequency_eV": 3.99, "resistivity_times_mean_free_path_along_best_axis_1e-16_ohm_m2": 15.4, "resistivity_times_mean_free_path_along_worst_axis_1e-16_ohm_m2": 25.7}, "ground_state": {"method": "r²SCAN", "program": "dft", "energy_above_hull_meV_per_atom": 14, "magnetic_order": "none"}, "notes_on_the_results": {"notes": ["The plasma frequency is 3.99 eV at 18° from c, 3.37 at 18° from the normal to the bc plane and 3.15 along b, with a root mean square of 3.52. On their own k-mesh, these sums have 0.33 states per eV and atom at the Fermi level.", "The resistivity times λ is 15.4 × 10⁻¹⁶ Ω m² at 16° from c, 21.6 at 16° from the normal to the bc plane and 25.7 along b, with a harmonic mean of 20.0."]}, "run_times": {"this_property": ["r²SCAN single point with band energies, 5 runs (10 atoms, 288 k-points): from 15 s (bands at 134 k-points) to 37 s (bands at 907 k-points) on 16 vCPUs (AMD EPYC), summing to 2.2 min.", "BoltzTraP2, band interpolation and Boltzmann transport, 3 runs (10 atoms, 6 bands): from 3 s (134 irreducible k-points) to 6 s (907 irreducible k-points) on 4 vCPUs (AMD EPYC), summing to 13 s.", "Together these used 36 vCPU-minutes."]}}